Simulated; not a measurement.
{"formula": "LiI", "space_group": "Fm-3m", "property": "spin–orbit splittings at the band edges", "method": {"name": "r²SCAN with spin–orbit coupling", "program": "dft", "known_error": "In our tests on 11 semiconductors with no atom heavier than tellurium, r²SCAN's split-off energies were typically 5% under the measured ones (in Carrier and Wei, arXiv:cond-mat/0403409), while its gaps are usually too narrow, and its spin splittings have had only one test against measurement (Sakano et al., arXiv:1205.3005)."}, "notes": ["The bands, and so the gap, were made self-consistent with spin–orbit coupling, with no atom moved.", "The crystal has an inversion, which with time reversal keeps every level twofold, so no band's spins are split.", "The remaining notes are on the crystal's structure and ground state.", "The gap of a halide in r²SCAN+rVV10 is typically 25 to 35% too narrow, by our tests.", "With spin–orbit coupling a gap in r²SCAN+rVV10 is usually too narrow, so it needn't be nearer the real one than the gap without."], "values": {"r²SCAN_gap_without_the_coupling_eV": 5.01, "r²SCAN_gap_with_the_coupling_eV": 4.66, "valence_top_at": "Γ", "conduction_bottom_at": "X", "valence_spin_splitting_meV": 0, "valence_spin_splitting_coefficient_α_eV_Å": 0, "conduction_spin_splitting_meV": 0, "conduction_spin_splitting_coefficient_α_eV_Å": 0}, "measured": ["Measured: band gap 6.1 eV (rock salt, mostly low-temperature values).", "Measured: band gap 5.9 eV.", "Measured: band gap 6.0 eV."], "structure": {"cell": {"a": 5.965}, "sites": [["Li", "4a", 0, 0, 0], ["I", "4b", 0.5, 0.5, 0.5]], "relaxed_in": "r²SCAN+rVV10", "starting_structure": "a measured one from the Crystallography Open Database"}, "ground_state": {"method": "r²SCAN+rVV10", "program": "dft", "energy_above_hull_meV_per_atom": 0, "magnetic_order": "none"}, "notes_on_the_results": {"notes": ["Without the coupling, neither edge is a threefold level that lies clear of the other bands, so no split-off energy is given."]}, "run_times": {"this_property": ["r²SCAN single point, 2 runs (2 atoms): 3 s (6×6×6 k-mesh) and 3 s (9×9×9 k-mesh) on 4 vCPUs (AMD EPYC).", "r²SCAN single point with band energies, 2 runs (2 atoms, 6×6×6 k-mesh): 2 s (bands at 47 k-points) and 5 s (bands at 15 k-points) on 4 vCPUs (AMD EPYC).", "r²SCAN+SOC single point with band energies (2 atoms, 6×6×6 k-mesh, with a search for the band edges over many further k-points): 6 s on 4 vCPUs (AMD EPYC).", "Together these used 76 vCPU-seconds."]}}